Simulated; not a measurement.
{"material": "amorphous SiO₂/largely crystalline HfO₂ with an oxide layer of 50% La and 50% Zr, at 3.6×10¹⁴ cations/cm²", "family": "thinner and thicker dipole layers between amorphous silica and largely crystalline hafnia", "design": {"dopant": "La", "codopant": "Zr", "share": 50, "cations": 4}, "added_cations_1e14_per_cm2": {"La": 1.81, "Zr": 1.81}, "method": "Learned potentials made this structure. NEP89 quenched the two films, and PET-MAD relaxed them, and then, with every mass set to 25 u, melted the middle of the stack at 5000 K, held it at 3200 K for 4.5 ps, cooled it to 1400 K in 9 ps and then to 100 K, and relaxed it. r²SCAN at 500 eV (PAW, Γ point, dipole correction) then relaxed it for up to 12 steps, towards 0.12 eV/Å. Atoms tagged 0 stayed where the potentials put them, and those tagged 2 moved as one body. The undoped stacks' and crystalline oxides' values were calculated beforehand in the DFT code, with the same PAW files. A threshold shift is the vacuum step of a blank, which is the same stack with a layer of HfO₂, less this stack's. The blank's layer has as many cations as this one. What HSE06 adds to the blank is taken from a blank with eight. No cell was tested for whether bonds still join the silica to the hafnia.", "check_against_measurements": "At this dose the method failed its check. With La, Al and Y, mean shifts from the blank were 0.165 V off, where predicting no shift gives 0.166, though the three came out in the measured order. From the stack with no layer, which wasn't the check's zero, they were 0.05 V off. The measured values were interpolated or scaled from other doses, and the other elements and quantities are unchecked at this one. Measured with La alone, in other stacks: −55 mV for each 10¹⁴/cm² (Suarez-Segovia et al., IEEE Electron Device Letters), and −0.35 V from a cap of unknown dose (Sato et al., VLSI Symposium 2008). No measured shift was compared for Zr.", "limits": "There is no silicon channel, gate metal or fixed charge, and the layer was put at the interface by hand. The potentials have no explicit long-range electrostatics. PET-MAD's energies favour large dipoles more than r²SCAN's do, so it probably exaggerates differences between layers. The slab's free faces can set its gap. The melt's height is fixed by an assumed volume for each oxide, which the added thickness mostly repeats.", "note": "This is one small glass. Its step scatters from glass to glass by 0.6 to 1.2 V, depending on the layer, so only the mean of many is a prediction. A state's shares are as the DFT code divides it among the atoms, and another division would give other shares.", "zero_of_the_shifts": "The blank only adds HfO₂ to HfO₂, which should shift nothing, yet its vacuum step lies 0.21 ± 0.05 V from that of the stack with no layer, for an unknown cause. So the zero of these shifts is unsure by about that much, and those from the blank were mostly more negative than the measured ones.", "threshold_shift_of_all_cells_V": {"mean": -0.257, "standard_error": 0.071, "cells": 127, "mean_from_the_stack_with_no_layer": -0.046}, "r2SCAN": {"vacuum_step_hafnia_less_silica_eV": -1.986, "slab_gap_eV": 4.272, "highest_filled_state_shares": {"Si": 0.03, "O": 0.94, "Hf": 0.02, "Zr": 0.0, "La": 0.01}, "lowest_empty_state_shares": {"Si": 0.0, "O": 0.39, "Hf": 0.6, "Zr": 0.0, "La": 0.0}, "threshold_shift_V": -0.229, "largest_force_left_eV_per_angstrom": 0.112, "dopants": {"La": {"effective_coordination_number": 5.08, "oxygen_bond_angstrom": 2.397, "share_of_its_oxygens_on_Si": 0.64, "share_of_its_oxygens_on_Hf": 0.73}, "Zr": {"effective_coordination_number": 5.28, "oxygen_bond_angstrom": 2.077, "share_of_its_oxygens_on_Si": 0.5, "share_of_its_oxygens_on_Hf": 0.5}}, "Si_O_Si_bridges": 40, "oxygens_on_one_Si": 16, "O_O_bonds": 0}, "structure_from_the_learned_potentials": {"cell_angstrom": [10.5, 10.5, 28.0], "elements": "Si O Si Si Si O O Si O O Si O O O O O Si O Si O O O O Si O Si Si O O O O Si O O O Si Si Si O O O Si Si Si Si O Si O O O O O O Si O O Si O O O O O O O O O Si O O Si O O Hf Hf O O O O Hf O Hf O O O O O O O Hf O O O O Hf Hf O O O Hf Hf O O Hf Hf O O O Hf O O O O O O O Hf Hf O Hf O O O O O O O O Hf O Hf O Hf Hf O O Hf O Hf O Hf O Hf Hf O Zr O O O O O Zr O La La O", "tags": "00010100000110000111010101100011010000111011011010101100001101001110101121222121112211121121222212212221221122112221221111221112121121122122111111111111111", "positions_angstrom": [[4.517, 4.554, 6.255], [3.075, 4.313, 6.949], [4.161, 9.939, 6.273], [6.899, 5.622, 13.555], [8.043, 7.101, 6.338], [4.027, 0.242, 10.327], [4.951, 3.144, 5.599], [3.866, 0.668, 8.753], [1.1, 3.578, 8.616], [8.564, 9.489, 8.704], [5.426, 1.963, 6.616], [9.42, 0.43, 10.863], [6.174, 5.021, 14.968], [9.339, 2.092, 8.344], [1.422, 2.11, 6.508], [8.844, 5.83, 5.742], [1.598, 0.598, 7.089], [6.847, 9.223, 14.816], [1.315, 1.408, 15.611], [7.903, 8.799, 11.201], [9.036, 8.365, 6.4], [4.499, 3.402, 12.594], [6.899, 2.22, 7.182], [9.467, 2.852, 14.335], [2.257, 0.732, 8.567], [5.195, 6.753, 11.225], [9.049, 9.44, 10.262], [7.51, 6.721, 7.836], [4.508, 1.939, 7.97], [8.569, 0.456, 6.447], [1.046, 6.202, 10.63], [0.92, 7.706, 11.219], [5.689, 4.797, 7.362], [10.302, 5.124, 12.679], [2.621, 10.382, 6.053], [6.006, 6.187, 8.135], [9.541, 4.578, 6.457], [8.461, 1.982, 6.962], [4.861, 8.375, 11.198], [5.774, 6.27, 9.765], [10.41, 8.543, 10.298], [9.264, 9.726, 7.237], [3.372, 4.573, 12.49], [3.724, 9.527, 11.372], [1.624, 3.633, 7.062], [2.591, 1.458, 14.601], [9.928, 0.75, 12.392], [5.227, 0.574, 5.801], [6.139, 6.714, 12.58], [0.638, 4.596, 6.198], [2.024, 4.033, 11.728], [5.017, 7.252, 7.414], [0.436, 7.58, 12.778], [3.962, 0.531, 14.349], [9.304, 4.631, 8.091], [4.519, 5.859, 5.264], [5.155, 7.275, 5.787], [0.322, 10.137, 7.281], [9.54, 2.306, 12.8], [10.343, 1.707, 15.097], [6.736, 7.377, 5.403], [10.204, 4.179, 14.992], [4.384, 8.617, 5.366], [4.37, 9.854, 7.912], [7.168, 4.335, 12.637], [0.939, 0.341, 12.657], [0.62, 4.772, 11.364], [8.979, 3.137, 5.94], [3.827, 10.218, 12.885], [10.008, 3.449, 8.976], [2.316, 8.652, 11.358], [10.064, 3.826, 10.527], [3.646, 2.886, 21.215], [1.942, 6.544, 18.446], [8.889, 1.475, 20.73], [3.648, 1.513, 22.69], [1.898, 4.004, 20.913], [2.035, 8.176, 17.241], [0.147, 2.889, 21.211], [7.151, 2.193, 19.108], [5.285, 1.655, 18.51], [8.661, 10.4, 17.285], [5.394, 1.475, 20.729], [3.644, 6.773, 22.661], [3.586, 2.697, 19.103], [1.187, 10.402, 16.139], [5.768, 10.41, 17.587], [1.901, 9.26, 20.901], [5.43, 6.622, 18.634], [0.314, 0.198, 18.601], [7.146, 4.334, 22.734], [8.987, 5.378, 16.809], [3.643, 4.331, 22.736], [0.149, 8.143, 21.182], [5.394, 5.482, 22.299], [8.894, 4.0, 20.919], [6.649, 0.897, 12.35], [3.652, 9.569, 22.72], [8.899, 0.219, 22.307], [7.096, 9.124, 16.726], [5.394, 4.001, 20.924], [0.148, 4.334, 22.728], [7.149, 8.14, 21.186], [8.788, 6.566, 18.53], [0.145, 6.773, 22.653], [5.392, 6.728, 20.707], [3.413, 0.321, 18.268], [10.464, 9.05, 17.214], [5.403, 9.258, 20.904], [1.898, 6.733, 20.703], [0.051, 7.925, 18.934], [1.657, 2.507, 16.805], [7.143, 1.515, 22.691], [0.15, 9.571, 22.72], [0.148, 1.514, 22.681], [9.012, 1.403, 18.579], [3.65, 8.141, 21.183], [7.143, 6.774, 22.662], [10.089, 6.221, 14.293], [3.748, 7.96, 19.089], [8.71, 7.92, 17.053], [1.61, 5.335, 16.766], [8.89, 6.73, 20.704], [7.153, 9.57, 22.725], [5.569, 3.055, 17.055], [3.781, 5.579, 18.086], [0.166, 7.875, 15.394], [1.898, 5.482, 22.292], [0.112, 5.439, 18.8], [7.143, 2.887, 21.216], [8.863, 2.848, 17.208], [7.296, 9.646, 12.913], [8.896, 5.481, 22.294], [0.169, 2.752, 19.028], [6.945, 5.337, 18.238], [5.401, 0.219, 22.308], [1.902, 1.477, 20.728], [0.04, 4.141, 17.268], [8.898, 9.258, 20.902], [1.902, 0.219, 22.306], [7.14, 7.851, 19.093], [1.869, 1.488, 18.692], [3.85, 9.143, 17.314], [3.787, 9.77, 15.366], [6.255, 2.622, 13.2], [5.163, 1.529, 14.593], [5.423, 7.831, 16.99], [9.063, 10.252, 13.389], [7.879, 2.866, 14.761], [3.918, 5.83, 11.566], [7.278, 4.051, 16.551], [3.019, 5.092, 13.993], [1.534, 9.167, 14.013], [3.602, 4.307, 15.993], [8.19, 6.45, 14.095]]}, "structure_after_r2SCAN": {"cell_angstrom": [10.5, 10.5, 28.0], "elements": "Si O Si Si Si O O Si O O Si O O O O O Si O Si O O O O Si O Si Si O O O O Si O O O Si Si Si O O O Si Si Si Si O Si O O O O O O Si O O Si O O O O O O O O O Si O O Si O O Hf Hf O O O O Hf O Hf O O O O O O O Hf O O O O Hf Hf O O O Hf Hf O O Hf Hf O O O Hf O O O O O O O Hf Hf O Hf O O O O O O O O Hf O Hf O Hf Hf O O Hf O Hf O Hf O Hf Hf O Zr O O O O O Zr O La La O", "tags": "00010100000110000111010101100011010000111011011010101100001101001110101121222121112211121121222212212221221122112221221111221112121121122122111111111111111", "positions_angstrom": [[4.517, 4.554, 6.255], [3.075, 4.313, 6.949], [4.161, 9.939, 6.273], [6.93, 5.474, 13.387], [8.043, 7.101, 6.338], [4.03, 0.216, 10.306], [4.951, 3.144, 5.599], [3.866, 0.668, 8.753], [1.1, 3.578, 8.616], [8.564, 9.489, 8.704], [5.426, 1.963, 6.616], [9.547, 0.185, 10.876], [6.198, 4.935, 14.792], [9.339, 2.092, 8.344], [1.422, 2.11, 6.508], [8.844, 5.83, 5.742], [1.598, 0.598, 7.089], [6.605, 9.011, 14.623], [1.139, 1.257, 15.357], [7.944, 8.564, 11.094], [9.036, 8.365, 6.4], [4.616, 3.282, 12.133], [6.899, 2.22, 7.182], [9.252, 2.631, 14.215], [2.257, 0.732, 8.567], [5.188, 6.722, 11.18], [9.094, 9.26, 10.212], [7.51, 6.721, 7.836], [4.508, 1.939, 7.97], [8.569, 0.456, 6.447], [1.125, 6.08, 10.51], [0.95, 7.577, 11.092], [5.689, 4.797, 7.362], [10.665, 4.94, 12.69], [2.621, 10.382, 6.053], [6.006, 6.187, 8.135], [9.541, 4.578, 6.457], [8.461, 1.982, 6.962], [4.9, 8.367, 11.245], [5.778, 6.255, 9.745], [10.437, 8.344, 10.121], [9.264, 9.726, 7.237], [3.456, 4.405, 12.214], [3.694, 9.48, 11.296], [1.624, 3.633, 7.062], [2.491, 1.514, 14.47], [9.818, 0.488, 12.451], [5.227, 0.574, 5.801], [6.15, 6.627, 12.499], [0.638, 4.596, 6.198], [2.156, 3.849, 11.403], [5.017, 7.252, 7.414], [0.438, 7.455, 12.635], [3.836, 0.561, 14.18], [9.304, 4.631, 8.091], [4.519, 5.859, 5.264], [5.155, 7.275, 5.787], [0.322, 10.137, 7.281], [9.389, 2.076, 12.694], [10.107, 1.499, 15.01], [6.736, 7.377, 5.403], [9.96, 3.966, 14.834], [4.384, 8.617, 5.366], [4.37, 9.854, 7.912], [7.206, 4.193, 12.466], [0.798, 0.115, 12.938], [0.751, 4.649, 11.248], [8.979, 3.137, 5.94], [3.687, 10.179, 12.785], [10.008, 3.449, 8.976], [2.327, 8.562, 11.22], [10.05, 3.789, 10.53], [3.428, 2.719, 20.944], [1.741, 6.409, 18.138], [8.672, 1.308, 20.459], [3.43, 1.346, 22.418], [1.681, 3.837, 20.642], [1.912, 8.031, 16.924], [-0.07, 2.722, 20.939], [6.942, 2.052, 18.847], [5.074, 1.494, 18.282], [8.459, 10.235, 17.042], [5.177, 1.308, 20.458], [3.426, 6.606, 22.389], [3.357, 2.55, 18.825], [1.123, 10.272, 15.955], [5.585, 10.256, 17.385], [1.684, 9.093, 20.63], [5.205, 6.444, 18.368], [0.096, 0.039, 18.362], [6.929, 4.167, 22.462], [8.782, 5.207, 16.606], [3.425, 4.164, 22.464], [-0.068, 7.976, 20.91], [5.177, 5.315, 22.028], [8.677, 3.834, 20.647], [6.518, 0.637, 12.121], [3.435, 9.402, 22.448], [8.682, 0.052, 22.036], [6.89, 8.938, 16.518], [5.177, 3.834, 20.652], [-0.069, 4.167, 22.457], [6.932, 7.973, 20.914], [8.584, 6.412, 18.262], [-0.072, 6.606, 22.382], [5.174, 6.562, 20.436], [3.247, 0.133, 18.187], [10.248, 8.934, 16.96], [5.186, 9.091, 20.633], [1.681, 6.566, 20.432], [-0.126, 7.779, 18.641], [1.435, 2.367, 16.586], [6.926, 1.348, 22.42], [-0.067, 9.404, 22.448], [-0.069, 1.348, 22.409], [8.803, 1.24, 18.325], [3.433, 7.974, 20.912], [6.926, 6.607, 22.391], [10.104, 6.031, 14.196], [3.534, 7.786, 18.838], [8.523, 7.757, 16.786], [1.344, 5.232, 16.418], [8.673, 6.563, 20.433], [6.936, 9.403, 22.453], [5.342, 2.896, 16.822], [3.548, 5.414, 17.816], [0.042, 7.752, 15.22], [1.68, 5.315, 22.021], [-0.058, 5.292, 18.561], [6.926, 2.72, 20.945], [8.67, 2.693, 16.989], [7.101, 9.368, 12.716], [8.678, 5.314, 22.023], [-0.035, 2.58, 18.786], [6.736, 5.179, 18.02], [5.184, 0.052, 22.037], [1.685, 1.31, 20.457], [-0.157, 3.972, 17.057], [8.681, 9.092, 20.631], [1.684, 0.052, 22.034], [6.921, 7.705, 18.81], [1.665, 1.3, 18.425], [3.688, 9.03, 17.125], [3.708, 9.84, 15.247], [6.255, 2.433, 12.889], [5.033, 1.582, 14.321], [5.197, 7.672, 16.749], [8.8, 10.058, 13.317], [7.662, 2.63, 14.592], [3.893, 5.822, 11.48], [7.076, 3.874, 16.35], [3.112, 4.782, 13.752], [1.668, 8.832, 13.989], [3.372, 4.003, 15.791], [8.248, 6.294, 13.842]]}, "run_times": ["melt and quench of 2 cells with the learned potential PET-MAD, 64 runs (155 atoms): 3,767 to 5,596 s each on 4 vCPUs (AMD EPYC, Intel Xeon).", "r²SCAN relaxation, 128 runs (155 atoms): 109 to 782 s each on 16 vCPUs (AMD EPYC, Intel Xeon).", "HSE06 single point, 3 runs (155 atoms): 532 to 714 s each on 16 vCPUs (AMD EPYC, Intel Xeon)."]}